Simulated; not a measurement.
{"formula": "BaY2Cl8", "space_group": "C2/c", "property": "Bader charges", "method": {"name": "r²SCAN+rVV10, with Bader's analysis of the density", "program": "our DFT code", "known_error": "In our tests on over 100 crystals, our DFT code's and VASP's mean charges of an element differed by 0.01 e in the median, and by about 0.3 e at most, in perchlorates, where our DFT code's match a calculation with all the electrons."}, "notes": ["Sites are numbered by element in the order of the structure's list, and are given only where an element's atoms differ by 0.05 e or more.", "A Bader charge is not an oxidation state: in a salt it's usually smaller, and in an alloy it also counts how the atoms share the space.", "Our own script averages the atoms' charges, and gives any maximum of the density on a bond between two like atoms of a non-metal or metalloid to those atoms.", "The remaining notes are on the crystal's structure and ground state.", "The gap of a halide in r²SCAN+rVV10 is typically 25 to 35% too narrow, by our tests."], "caution": "The crystal's structure or ground state is in some doubt; see the notes after the results.", "structure": {"cell": {"a": 15.446, "b": 8.102, "c": 10.991, "beta": 121.37}, "sites": [["Ba", "4e", 0, 0.0619, 0.25], ["Y", "8f", 0.2771, 0.2188, 0.8291], ["Cl", "8f", 0.1346, 0.0356, 0.5926], ["Cl", "8f", 0.0578, 0.3673, 0.1487], ["Cl", "8f", 0.1254, 0.2738, 0.8756], ["Cl", "8f", 0.2321, 0.4007, 0.5964]], "relaxed_in": "r²SCAN+rVV10", "starting_structure": "a calculated one from the Alexandria database"}, "values": {"mean_charges_e": {"Ba": 1.63, "Y": 2.18, "Cl": -0.75}, "charges_of_unlike_sites_e": {"Cl1": -0.77, "Cl2": -0.72, "Cl3": -0.75, "Cl4": -0.74}, "mean_basin_volumes_Å3": {"Ba": 26.1, "Y": 14.0, "Cl": 29.9}}, "ground_state": {"method": "r²SCAN+rVV10", "program": "our DFT code", "energy_above_hull_meV_per_atom": 32, "magnetic_order": "none"}, "notes_on_the_results": {"notes": ["The remaining notes are on the crystal's structure and ground state.", "The crystal's relaxation moved far from the starting structure."]}, "run_times": {"this_property": ["Our DFT code, r²SCAN+rVV10 single point with Bader charges (22 atoms, 72 k-points): 31 s on 16 vCPUs (Intel Xeon)."]}}